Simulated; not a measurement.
{"formula": "CaGeSe2", "space_group": "P4/mmm", "property": "effective masses", "method": {"name": "r²SCAN without spin–orbit coupling or phonons, as the bare bands' conductivity masses, averaged over each edge's carriers at 300 K", "program": "The DFT code and BoltzTraP2 26.3.1", "known_error": "In our tests against HSE06 with spin–orbit coupling, r²SCAN's mean masses were 8% off for the electrons of 12 semiconductors and 13% off for the holes of nine, which were mostly too light."}, "notes": ["A carrier's mass is the harmonic mean over directions.", "The distance to the next band is the least at one k-point, among the states within 0.1 eV of the edge."], "caution": "The crystal's structure or ground state is in some doubt; see the notes after the results.", "structure": {"cell": {"a": 4.097, "c": 5.806}, "sites": [["Ca", "1a", 0, 0, 0], ["Ge", "1d", 0.5, 0.5, 0.5], ["Se", "1b", 0, 0, 0.5], ["Se", "1c", 0.5, 0.5, 0]], "relaxed_in": "r²SCAN", "starting_structure": "a calculated one from the Open Quantum Materials Database"}, "values": {"electron_mass_mₑ": 0.16, "electron_masses_by_direction_mₑ": {"in the ab plane": 0.12, "along c": 0.7}, "electron_density_of_states_mass_mₑ": 0.33, "effective_density_of_conduction_states_at_300_K_per_cm3": 4.8e+18, "conduction_bottom_at": "R", "distance_to_the_next_conduction_band_eV": 0.07, "hole_mass_mₑ": 0.092, "hole_masses_by_direction_mₑ": {"in the ab plane": 0.086, "along c": 0.11}, "hole_density_of_states_mass_mₑ": 0.14, "effective_density_of_valence_states_at_300_K_per_cm3": 1.3e+18, "valence_top_at": "R", "distance_to_the_next_valence_band_eV": 1.58}, "ground_state": {"method": "r²SCAN", "program": "dft", "energy_above_hull_meV_per_atom": 81, "magnetic_order": "none"}, "notes_on_the_results": {"notes": ["The remaining notes are on the crystal's structure and ground state.", "Another structure of this formula, one from Alexandria in space group Pm, lies 42 meV per atom below the crystal.", "At its size, the gap in r²SCAN is typically 20 to 40% too narrow, by our tests, and can be under half the real one."]}, "run_times": {"this_property": ["r²SCAN single point with band energies, 6 runs (4 atoms, 96 k-points): from 7 s (bands at 60 k-points) to 10 s (bands at 320 k-points) on 4 vCPUs (AMD EPYC), summing to 54 s.", "BoltzTraP2, band interpolation and Boltzmann transport (4 atoms, 4 bands, 744 irreducible k-points): 30 s on 4 vCPUs (AMD EPYC).", "Together these used 5.6 vCPU-minutes."]}}